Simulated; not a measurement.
{"material": "amorphous Si₅₈C₂₃H₁₉ at 2.174 g/cm³", "family": "covalent amorphous films", "design": {"base": "Si", "second": "H", "second_percent": 19, "third": "C", "third_percent": 23, "fourth": null, "fourth_percent": 0, "packing": 93}, "nominal_atomic_percent": {"C": 23.0, "H": 19.0, "Si": 58.0}, "method": "One cell of this glass, which learned potentials quenched from the melt and DFT then relaxed. One cell's values scatter about the glass's. Springs hindered gas molecules from forming while it was hot, and where there is Si they also hinder any O from bonding to C or H. The density is an input. So fast a quench leaves far more dangling bonds than a real film has, and the composition may really crystallise or unmix. VASP then calculated the cells in r²SCAN+rVV10 at one k-point, without spin. A cell counts as relaxed if no force is over 0.15 eV/Å. A learned potential proposes how the ions follow a strain or a field, and directions in which it slides are pinned. That can leave one cell's modulus a fifth too high. The moduli are Voigt's averages, an upper bound. Neighbours are counted within 0.4 Å of the sum of their covalent radii but not across four-membered rings, and their means are over the atoms other than hydrogen. The mean bond length averages each kind of bond's median, and leaves out bonds to hydrogen. The formation energy is from the elements' crystals and molecules, whose runs had their own cutoff and k-meshes, with no correction. The electrons' responses are plain r²SCAN's. The spectrum is of independent electrons on a finer mesh, with the empty bands raised by HSE06's shift. The index is at 633 nm, from ε∞ in a finite field, with that spectrum's dispersion. A defect's absorption can pull a cell's index below √ε∞.", "check_against_measurements": {"summary": "Against measurements on deposited films, at their measured densities, this method's mean error, and its root-mean-square error in a change, were: Young's modulus 15% high and 31% (9 cases, and 4 with no value); index 31% high and 76% (10 cases, and 7 with no value); dielectric constant κ 4% low and 23% (13 cases, and 1 with no value). Over amorphous materials of all sorts, they were 1% high and 2% for 50 bond lengths, and 1% high and 13% for 53 coordination numbers. The index did no better than predicting no change. No formation energy or thermal conductivity was compared.", "properties": {"Young's modulus": {"bar": "missed, with an error in a change of 31%, against a bar of 22% and 143% for predicting no change", "least_change_taken_as_resolved": "37%"}, "dielectric constant κ": {"bar": "missed, with an error in a change of 23%, against a bar of 15% and 40% for predicting no change", "least_change_taken_as_resolved": "27%"}, "mean bond length": {"bar": "missed, with an error in a change of 2.7% among films, against a bar of 2% and 22% for predicting no change", "least_change_taken_as_resolved": "4%"}, "mean coordination number": {"bar": "missed, with an error in a change of 13% (15% among films), against a bar of 10% and 69% for predicting no change", "least_change_taken_as_resolved": "17%"}}, "failed": {"refractive index": "an error in a change of 76%, against a bar of 3.5% and 18% for predicting no change"}}, "atoms_in_the_cell": {"C": 26, "H": 22, "Si": 66}, "density_g_per_cm3": 2.174, "youngs_modulus_gpa": 128.133, "mean_coordination": 3.946, "mean_bond_length_angstrom": 2.116, "formation_energy_ev_per_atom": 0.168, "pressure_gpa": -5.109, "bulk_modulus_gpa": 66.855, "shear_modulus_gpa": 54.267, "hse06_gap_between_levels_at_gamma_ev": 0.27, "failures": ["It gave no response to a field. Its gap in r²SCAN is under 0.25 eV, which is too narrow for a finite field."], "structure_from_the_learned_potential": {"cubic_cell_side_angstrom": 11.867, "positions_angstrom": {"C": [[8.277, 2.504, 2.243], [10.626, 2.273, 11.826], [10.371, 7.107, 3.804], [7.395, 7.222, 5.181], [3.548, 4.582, 3.21], [4.105, 7.132, 5.576], [1.333, 3.312, 1.409], [8.753, 4.635, 11.617], [2.253, 9.295, 2.807], [5.508, 6.964, 2.852], [6.46, 4.237, 4.401], [2.569, 1.602, 3.535], [5.903, 4.352, 1.338], [9.604, 3.903, 4.565], [10.073, 7.261, 0.704], [1.792, 2.319, 10.397], [0.716, 4.051, 4.315], [11.256, 1.548, 2.993], [8.145, 5.75, 2.483], [7.012, 7.06, 0.089], [0.157, 5.049, 11.188], [8.041, 8.827, 2.649], [5.743, 8.742, 7.51], [10.636, 4.458, 1.957], [5.399, 9.772, 4.231], [0.882, 6.496, 1.961]], "H": [[3.068, 3.292, 5.621], [5.572, 9.374, 1.516], [11.549, 8.588, 7.99], [4.802, 4.029, 10.688], [10.063, 10.854, 8.612], [9.267, 9.291, 5.108], [6.526, 5.133, 10.124], [8.059, 2.081, 10.845], [2.042, 7.148, 11.314], [6.372, 3.531, 9.055], [1.064, 11.503, 8.472], [2.615, 3.03, 10.598], [11.256, 2.099, 5.751], [10.991, 4.655, 8.743], [9.587, 3.565, 7.302], [9.63, 3.199, 9.411], [8.175, 10.046, 7.879], [1.204, 7.27, 4.292], [4.448, 2.123, 9.805], [3.284, 0.602, 5.982], [7.115, 11.848, 8.214], [8.918, 0.192, 4.792]], "Si": [[3.982, 9.381, 7.925], [8.799, 8.162, 4.264], [7.999, 3.007, 4.14], [2.646, 0.608, 11.015], [6.121, 4.494, 6.302], [11.263, 7.691, 2.118], [4.158, 5.834, 7.007], [7.753, 4.215, 1.375], [6.864, 6.01, 3.789], [10.164, 2.568, 1.795], [7.539, 0.594, 2.128], [4.739, 3.467, 0.192], [4.042, 11.249, 9.377], [6.098, 8.815, 2.78], [2.508, 0.165, 4.777], [0.637, 9.918, 2.171], [2.908, 4.326, 1.306], [5.598, 6.257, 1.103], [5.217, 3.714, 3.054], [9.802, 4.632, 6.272], [0.483, 3.175, 11.571], [5.94, 10.198, 10.47], [9.384, 10.584, 11.844], [1.929, 2.431, 8.458], [0.118, 5.578, 9.361], [0.583, 9.043, 6.358], [10.204, 0.467, 8.786], [10.394, 8.605, 11.277], [11.039, 11.498, 3.435], [0.941, 11.686, 0.539], [7.971, 1.073, 7.679], [0.324, 5.078, 5.915], [3.402, 9.967, 4.116], [8.319, 7.355, 1.409], [4.413, 1.409, 2.929], [7.927, 6.095, 6.672], [8.983, 10.552, 2.263], [4.227, 1.572, 8.435], [10.791, 0.491, 11.201], [6.558, 0.035, 0.064], [5.764, 8.289, 5.674], [0.354, 11.301, 5.558], [0.383, 0.69, 7.633], [1.179, 1.6, 2.211], [2.895, 8.641, 6.013], [11.726, 7.225, 5.105], [4.867, 7.396, 8.724], [1.552, 6.005, 0.265], [2.113, 7.526, 2.905], [7.194, 9.187, 8.594], [9.729, 5.335, 3.309], [8.46, 7.16, 8.779], [0.495, 4.65, 2.514], [4.56, 1.153, 0.511], [5.493, 7.866, 11.108], [7.702, 0.915, 5.309], [6.269, 2.712, 7.818], [5.978, 11.711, 3.97], [2.483, 3.38, 4.254], [10.778, 7.664, 9.151], [7.691, 5.874, 10.666], [9.219, 3.022, 10.822], [11.167, 2.793, 4.442], [1.86, 4.827, 7.736], [10.4, 5.4, 0.333], [3.915, 6.432, 3.749]]}}, "structure_relaxed_by_dft": {"cubic_cell_side_angstrom": 11.867, "positions_angstrom": {"C": [[8.271, 2.499, 2.24], [10.601, 2.279, 11.828], [10.377, 7.093, 3.812], [7.4, 7.217, 5.181], [3.54, 4.591, 3.192], [4.116, 7.142, 5.565], [1.326, 3.315, 1.41], [8.745, 4.649, 11.618], [2.301, 9.304, 2.747], [5.515, 6.969, 2.847], [6.458, 4.235, 4.402], [2.563, 1.609, 3.525], [5.897, 4.356, 1.325], [9.593, 3.897, 4.566], [10.096, 7.258, 0.725], [1.777, 2.317, 10.399], [0.701, 4.052, 4.326], [11.255, 1.546, 2.988], [8.145, 5.751, 2.483], [7.013, 7.075, 0.099], [0.149, 5.045, 11.192], [8.047, 8.828, 2.651], [5.76, 8.732, 7.518], [10.626, 4.454, 1.961], [5.4, 9.782, 4.237], [0.887, 6.483, 1.978]], "H": [[3.085, 3.322, 5.617], [5.575, 9.391, 1.506], [11.336, 8.54, 8.146], [4.755, 4.003, 10.671], [10.069, 10.892, 8.567], [9.276, 9.287, 5.129], [6.48, 5.134, 10.167], [8.049, 2.098, 10.816], [2.022, 7.155, 11.32], [6.422, 3.557, 9.086], [1.032, 11.491, 8.517], [2.602, 3.025, 10.628], [11.234, 2.075, 5.748], [11.045, 4.534, 8.744], [9.572, 3.552, 7.308], [9.637, 3.226, 9.406], [8.19, 10.071, 7.964], [1.251, 7.358, 4.299], [4.445, 2.09, 9.842], [3.337, 0.596, 5.971], [7.137, 11.836, 8.266], [8.908, 0.162, 4.808]], "Si": [[3.991, 9.39, 7.942], [8.801, 8.16, 4.273], [7.993, 3.003, 4.129], [2.641, 0.594, 11.016], [6.116, 4.474, 6.31], [11.276, 7.677, 2.145], [4.165, 5.837, 7.013], [7.748, 4.22, 1.37], [6.867, 6.015, 3.778], [10.151, 2.566, 1.795], [7.528, 0.58, 2.052], [4.732, 3.451, 0.184], [4.068, 11.266, 9.374], [6.102, 8.819, 2.777], [2.535, 0.176, 4.773], [0.638, 9.944, 2.205], [2.904, 4.316, 1.284], [5.595, 6.267, 1.086], [5.215, 3.719, 3.046], [9.791, 4.618, 6.282], [0.467, 3.174, 11.577], [5.952, 10.201, 10.512], [9.456, 10.536, 11.829], [1.95, 2.424, 8.449], [0.118, 5.52, 9.35], [0.648, 9.081, 6.218], [10.195, 0.508, 8.766], [10.408, 8.569, 11.266], [11.019, 11.489, 3.437], [0.917, 11.678, 0.521], [7.968, 1.066, 7.699], [0.308, 5.087, 5.927], [3.411, 9.975, 4.086], [8.33, 7.356, 1.408], [4.399, 1.404, 2.892], [7.91, 6.082, 6.676], [8.985, 10.556, 2.251], [4.258, 1.576, 8.445], [10.771, 0.498, 11.186], [6.577, 0.176, 11.801], [5.787, 8.283, 5.687], [0.373, 11.35, 5.559], [0.397, 0.697, 7.657], [1.171, 1.612, 2.202], [2.934, 8.652, 6.024], [11.753, 7.228, 5.085], [4.888, 7.387, 8.714], [1.54, 6.001, 0.267], [2.167, 7.534, 2.829], [7.197, 9.191, 8.631], [9.721, 5.327, 3.305], [8.412, 7.138, 8.794], [0.48, 4.641, 2.518], [4.536, 1.145, 0.492], [5.476, 7.874, 11.12], [7.702, 0.915, 5.314], [6.288, 2.717, 7.86], [5.98, 11.727, 3.967], [2.48, 3.395, 4.25], [10.722, 7.564, 9.161], [7.659, 5.87, 10.681], [9.21, 3.044, 10.814], [11.158, 2.781, 4.439], [1.869, 4.813, 7.731], [10.393, 5.398, 0.342], [3.928, 6.443, 3.738]]}}, "run_times": ["melt and quenches on learned NEPs in LAMMPS, and an anneal on PET-MAD-S 1.6, 6 runs (114 to 117 atoms): 2,582 to 5,402 s each on 4 vCPUs (AMD EPYC, Intel Xeon).", "r²SCAN+rVV10 relaxation in VASP, 5 runs (114 to 117 atoms): 644 to 1,085 s each on 16 vCPUs (AMD EPYC, Intel Xeon).", "r²SCAN response to a field in VASP (117 atoms): 1,121 s on 16 vCPUs (Intel Xeon).", "r²SCAN+rVV10 force constants in VASP (117 atoms): 799 s on 16 vCPUs (AMD EPYC).", "r²SCAN+rVV10 elastic constants in VASP, 5 runs (114 to 117 atoms): 796 to 1,400 s each on 16 vCPUs (AMD EPYC).", "HSE06 levels in VASP, 3 runs (114 to 117 atoms): 106 to 704 s each on 16 vCPUs (AMD EPYC, Intel Xeon).", "r²SCAN optical spectrum in VASP, 3 runs (114 to 117 atoms): 418 to 550 s each on 16 vCPUs (AMD EPYC).", "r²SCAN response to a field in VASP, with no result, 2 runs: 89 to 160 s each on 16 vCPUs (AMD EPYC)."]}